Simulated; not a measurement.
{"series": "on several surfaces: As(NMe₂)₃ binds at X–H and loses NMe₂ as HNMe₂", "what_changes": "the surface", "about": "These values are gathered from the members' own records, and the series may have further members that aren't given here. A pair of members is compared in the methods that have both. The methods disagree on it if two put it in opposite orders, each by more than any stated margin, and it's otherwise too close to tell if one is within that margin. Signs are counted likewise. A percentage is null where the mean size is within the margin. Agreement between methods doesn't show that they're right.", "quantities": [{"quantity": "the barrier from the lowest earlier minimum on the surface to the saddle, in eV", "methods_and_checks": [{"for": ["Si(100)-(2×1), with one H on each dimer atom"], "about": "Plane-wave PAW DFT on slabs in VASP 6.6.1, with no zero-point terms. A learned potential proposed the structures, r²SCAN+rVV10 converged them, and any other method is a single point on those. This sort of step hasn't been checked against measurements. Where 17 of our saddles' energies from the gas were set against experiments, mostly for small molecules on silicon and metals, r²SCAN+rVV10 was off by 0.38 eV on average (70% of their mean size), and too low in 16. On the same structures the error was 0.30 eV (55%) in rev-vdW-DF2, 0.28 eV (51%) in RPBE. These checks, and any counts of repeated searches, are from calculations in our DFT code, another code. On our DFT code's structures for 81 cases, VASP's barriers and energies differed from that code's by a mean 0.016 eV in r²SCAN+rVV10 (1.4% of their mean size), by 0.009 eV or less in HSE06-D3(BJ) and RPBE (under 1%), and by 0.031 eV in rev-vdW-DF2 (3%). In the 38 quickest of 64 cases that were repeated whole, r²SCAN+rVV10's values differed by a median 0.013 eV (1%). But three of those searches ended with another path or site, and had values up to fourfold, or 1.5 eV, apart. RPBE has no dispersion term, so can put a state that dispersion binds, as it does a large adsorbed molecule, far too high. The methods' agreement is therefore also counted without it."}, {"for": ["hydroxylated α-Al₂O₃(0001), with 15.3 bridging OH per nm²"], "about": "Plane-wave PAW DFT on slabs in VASP 6.6.1, with no zero-point terms. A learned potential proposed the structures, r²SCAN+rVV10 converged them, and any other method is a single point on those. This sort of step missed our check against measurements. Against 4 measured apparent activation energies, of silanes with silica's OH and of water with Al–CH₃, with zero-point terms added, r²SCAN+rVV10 was off by 0.27 eV on average (31% of their mean size), and too low in 2. On the same structures the error was 0.26 eV (30%) in HSE06-D3(BJ), 0.28 eV (33%) in rev-vdW-DF2, 0.48 eV (56%) in RPBE. Of 5 differences over 0.3 eV between those cases, r²SCAN+rVV10 had the right sign in 3, and was off by 0.45 eV (55%) on average. One reference was measured in supercritical CO₂, and one is our slope through two measured rates. No barrier of a metal precursor, or on a nitride, was checked. As a rough test of energies, one molecule's ligand exchanges in r²SCAN+rVV10 released this share of a whole cycle's measured heat, which includes the film's condensation: 72% for Al₂O₃. These checks, and any counts of repeated searches, are from calculations in our DFT code, another code. On our DFT code's structures for 81 cases, VASP's barriers and energies differed from that code's by a mean 0.016 eV in r²SCAN+rVV10 (1.4% of their mean size), by 0.009 eV or less in HSE06-D3(BJ) and RPBE (under 1%), and by 0.031 eV in rev-vdW-DF2 (3%). In the 38 quickest of 64 cases that were repeated whole, r²SCAN+rVV10's values differed by a median 0.013 eV (1%). But three of those searches ended with another path or site, and had values up to fourfold, or 1.5 eV, apart. RPBE has no dispersion term, so can put a state that dispersion binds, as it does a large adsorbed molecule, far too high. The methods' agreement is therefore also counted without it."}, {"for": ["α-cristobalite SiO₂(101) with 4.9 single silanols per nm²", "β-Si₃N₄(0001) with 6.0 NH₂ and 6.0 NH per nm²"], "about": "Plane-wave PAW DFT on slabs in VASP 6.6.1, with no zero-point terms. A learned potential proposed the structures, r²SCAN+rVV10 converged them, and any other method is a single point on those. This sort of step missed our check against measurements. Against 4 measured apparent activation energies, of silanes with silica's OH and of water with Al–CH₃, with zero-point terms added, r²SCAN+rVV10 was off by 0.27 eV on average (31% of their mean size), and too low in 2. On the same structures the error was 0.26 eV (30%) in HSE06-D3(BJ), 0.28 eV (33%) in rev-vdW-DF2, 0.48 eV (56%) in RPBE. Of 5 differences over 0.3 eV between those cases, r²SCAN+rVV10 had the right sign in 3, and was off by 0.45 eV (55%) on average. One reference was measured in supercritical CO₂, and one is our slope through two measured rates. No barrier of a metal precursor, or on a nitride, was checked. As a rough test of energies, one molecule's ligand exchanges in r²SCAN+rVV10 released this share of a whole cycle's measured heat, which includes the film's condensation: 72% for Al₂O₃. These checks, and any counts of repeated searches, are from calculations in our DFT code, another code. On our DFT code's structures for 81 cases, VASP's barriers and energies differed from that code's by a mean 0.016 eV in r²SCAN+rVV10 (1.4% of their mean size), by 0.009 eV or less in HSE06-D3(BJ) and RPBE (under 1%), and by 0.031 eV in rev-vdW-DF2 (3%). In the 38 quickest of 64 cases that were repeated whole, r²SCAN+rVV10's values differed by a median 0.013 eV (1%). But three of those searches ended with another path or site, and had values up to fourfold, or 1.5 eV, apart. RPBE has no dispersion term, so can put a state that dispersion binds, as it does a large adsorbed molecule, far too high. The methods' agreement is therefore also counted without it. A value “on a cluster” is a hybrid's on the slab, corrected to the named method on a cluster that is cut from it, and so isn't independent of that hybrid's."}], "members": [{"member": "Si(100)-(2×1), with one H on each dimer atom", "note": "Its own record lists a doubt.", "r²SCAN+rVV10": 0.64, "HSE06-D3(BJ)": 0.67, "rev-vdW-DF2": 0.59, "RPBE": 0.64}, {"member": "hydroxylated α-Al₂O₃(0001), with 15.3 bridging OH per nm²", "note": "Its own record lists a doubt.", "r²SCAN+rVV10": 1.27, "HSE06-D3(BJ)": 1.31, "rev-vdW-DF2": 1.13, "RPBE": 1.69}, {"member": "α-cristobalite SiO₂(101) with 4.9 single silanols per nm²", "note": "Its value was withheld."}, {"member": "β-Si₃N₄(0001) with 6.0 NH₂ and 6.0 NH per nm²", "note": "Its own record lists a doubt.", "r²SCAN+rVV10": 1.31, "HSE06-D3(BJ)": 1.39, "rev-vdW-DF2": 1.18, "RPBE": 1.49, "ωB97M-V on a cluster": 1.48}], "agreement": {"margin": 0.03, "all methods but RPBE and ωB97M-V on a cluster": {"on_each_member's_sign": {"agree": 3, "disagree": 0}, "on_each_pair's_order": {"agree": 3, "disagree": 0}}, "all methods": {"on_each_member's_sign": {"agree": 3, "disagree": 0}, "on_each_pair's_order": {"agree": 2, "disagree": 1}}, "HSE06-D3(BJ) against r²SCAN+rVV10": {"on_each_member's_sign": {"agree": 3, "disagree": 0}, "on_each_pair's_order": {"agree": 3, "disagree": 0}, "mean_difference": 0.05, "mean_absolute_difference_as_percent_of_the_mean_size": 4.7, "mean_absolute_difference_in_changes_between_members_as_percent_of_their_mean_size": 7.5}, "rev-vdW-DF2 against r²SCAN+rVV10": {"on_each_member's_sign": {"agree": 3, "disagree": 0}, "on_each_pair's_order": {"agree": 3, "disagree": 0}, "mean_difference": -0.107, "mean_absolute_difference_as_percent_of_the_mean_size": 9.9, "mean_absolute_difference_in_changes_between_members_as_percent_of_their_mean_size": 13.4}, "RPBE against r²SCAN+rVV10": {"on_each_member's_sign": {"agree": 3, "disagree": 0}, "on_each_pair's_order": {"agree": 2, "disagree": 1}, "mean_difference": 0.2, "mean_absolute_difference_as_percent_of_the_mean_size": 18.6, "mean_absolute_difference_in_changes_between_members_as_percent_of_their_mean_size": 62.7}}}, {"quantity": "the largest rise on the whole way from the reactants to the products, any desorption included, in eV", "methods_and_checks": [{"for": ["Si(100)-(2×1), with one H on each dimer atom"], "about": "Plane-wave PAW DFT on slabs in VASP 6.6.1, with no zero-point terms. A learned potential proposed the structures, r²SCAN+rVV10 converged them, and any other method is a single point on those. This sort of step hasn't been checked against measurements. Where 17 of our saddles' energies from the gas were set against experiments, mostly for small molecules on silicon and metals, r²SCAN+rVV10 was off by 0.38 eV on average (70% of their mean size), and too low in 16. On the same structures the error was 0.30 eV (55%) in rev-vdW-DF2, 0.28 eV (51%) in RPBE. These checks, and any counts of repeated searches, are from calculations in our DFT code, another code. On our DFT code's structures for 81 cases, VASP's barriers and energies differed from that code's by a mean 0.016 eV in r²SCAN+rVV10 (1.4% of their mean size), by 0.009 eV or less in HSE06-D3(BJ) and RPBE (under 1%), and by 0.031 eV in rev-vdW-DF2 (3%). In the 38 quickest of 64 cases that were repeated whole, r²SCAN+rVV10's values differed by a median 0.013 eV (1%). But three of those searches ended with another path or site, and had values up to fourfold, or 1.5 eV, apart. RPBE has no dispersion term, so can put a state that dispersion binds, as it does a large adsorbed molecule, far too high. The methods' agreement is therefore also counted without it."}, {"for": ["hydroxylated α-Al₂O₃(0001), with 15.3 bridging OH per nm²"], "about": "Plane-wave PAW DFT on slabs in VASP 6.6.1, with no zero-point terms. A learned potential proposed the structures, r²SCAN+rVV10 converged them, and any other method is a single point on those. This sort of step missed our check against measurements. Against 4 measured apparent activation energies, of silanes with silica's OH and of water with Al–CH₃, with zero-point terms added, r²SCAN+rVV10 was off by 0.27 eV on average (31% of their mean size), and too low in 2. On the same structures the error was 0.26 eV (30%) in HSE06-D3(BJ), 0.28 eV (33%) in rev-vdW-DF2, 0.48 eV (56%) in RPBE. Of 5 differences over 0.3 eV between those cases, r²SCAN+rVV10 had the right sign in 3, and was off by 0.45 eV (55%) on average. One reference was measured in supercritical CO₂, and one is our slope through two measured rates. No barrier of a metal precursor, or on a nitride, was checked. As a rough test of energies, one molecule's ligand exchanges in r²SCAN+rVV10 released this share of a whole cycle's measured heat, which includes the film's condensation: 72% for Al₂O₃. These checks, and any counts of repeated searches, are from calculations in our DFT code, another code. On our DFT code's structures for 81 cases, VASP's barriers and energies differed from that code's by a mean 0.016 eV in r²SCAN+rVV10 (1.4% of their mean size), by 0.009 eV or less in HSE06-D3(BJ) and RPBE (under 1%), and by 0.031 eV in rev-vdW-DF2 (3%). In the 38 quickest of 64 cases that were repeated whole, r²SCAN+rVV10's values differed by a median 0.013 eV (1%). But three of those searches ended with another path or site, and had values up to fourfold, or 1.5 eV, apart. RPBE has no dispersion term, so can put a state that dispersion binds, as it does a large adsorbed molecule, far too high. The methods' agreement is therefore also counted without it."}, {"for": ["α-cristobalite SiO₂(101) with 4.9 single silanols per nm²", "β-Si₃N₄(0001) with 6.0 NH₂ and 6.0 NH per nm²"], "about": "Plane-wave PAW DFT on slabs in VASP 6.6.1, with no zero-point terms. A learned potential proposed the structures, r²SCAN+rVV10 converged them, and any other method is a single point on those. This sort of step missed our check against measurements. Against 4 measured apparent activation energies, of silanes with silica's OH and of water with Al–CH₃, with zero-point terms added, r²SCAN+rVV10 was off by 0.27 eV on average (31% of their mean size), and too low in 2. On the same structures the error was 0.26 eV (30%) in HSE06-D3(BJ), 0.28 eV (33%) in rev-vdW-DF2, 0.48 eV (56%) in RPBE. Of 5 differences over 0.3 eV between those cases, r²SCAN+rVV10 had the right sign in 3, and was off by 0.45 eV (55%) on average. One reference was measured in supercritical CO₂, and one is our slope through two measured rates. No barrier of a metal precursor, or on a nitride, was checked. As a rough test of energies, one molecule's ligand exchanges in r²SCAN+rVV10 released this share of a whole cycle's measured heat, which includes the film's condensation: 72% for Al₂O₃. These checks, and any counts of repeated searches, are from calculations in our DFT code, another code. On our DFT code's structures for 81 cases, VASP's barriers and energies differed from that code's by a mean 0.016 eV in r²SCAN+rVV10 (1.4% of their mean size), by 0.009 eV or less in HSE06-D3(BJ) and RPBE (under 1%), and by 0.031 eV in rev-vdW-DF2 (3%). In the 38 quickest of 64 cases that were repeated whole, r²SCAN+rVV10's values differed by a median 0.013 eV (1%). But three of those searches ended with another path or site, and had values up to fourfold, or 1.5 eV, apart. RPBE has no dispersion term, so can put a state that dispersion binds, as it does a large adsorbed molecule, far too high. The methods' agreement is therefore also counted without it. A value “on a cluster” is a hybrid's on the slab, corrected to the named method on a cluster that is cut from it, and so isn't independent of that hybrid's."}], "members": [{"member": "Si(100)-(2×1), with one H on each dimer atom", "note": "Its own record lists a doubt.", "r²SCAN+rVV10": 0.64, "HSE06-D3(BJ)": 0.67, "rev-vdW-DF2": 0.59, "RPBE": 1.07}, {"member": "hydroxylated α-Al₂O₃(0001), with 15.3 bridging OH per nm²", "note": "Its own record lists a doubt.", "r²SCAN+rVV10": 1.27, "HSE06-D3(BJ)": 1.31, "rev-vdW-DF2": 1.13, "RPBE": 2.14}, {"member": "α-cristobalite SiO₂(101) with 4.9 single silanols per nm²", "note": "Its value was withheld."}, {"member": "β-Si₃N₄(0001) with 6.0 NH₂ and 6.0 NH per nm²", "note": "Its own record lists a doubt.", "r²SCAN+rVV10": 1.31, "HSE06-D3(BJ)": 1.39, "rev-vdW-DF2": 1.18, "RPBE": 2.02, "ωB97M-V on a cluster": 1.48}], "agreement": {"margin": 0.03, "all methods but RPBE and ωB97M-V on a cluster": {"on_each_member's_sign": {"agree": 3, "disagree": 0}, "on_each_pair's_order": {"agree": 3, "disagree": 0}}, "all methods": {"on_each_member's_sign": {"agree": 3, "disagree": 0}, "on_each_pair's_order": {"agree": 2, "disagree": 1}}, "HSE06-D3(BJ) against r²SCAN+rVV10": {"on_each_member's_sign": {"agree": 3, "disagree": 0}, "on_each_pair's_order": {"agree": 3, "disagree": 0}, "mean_difference": 0.05, "mean_absolute_difference_as_percent_of_the_mean_size": 4.7, "mean_absolute_difference_in_changes_between_members_as_percent_of_their_mean_size": 7.5}, "rev-vdW-DF2 against r²SCAN+rVV10": {"on_each_member's_sign": {"agree": 3, "disagree": 0}, "on_each_pair's_order": {"agree": 3, "disagree": 0}, "mean_difference": -0.107, "mean_absolute_difference_as_percent_of_the_mean_size": 9.9, "mean_absolute_difference_in_changes_between_members_as_percent_of_their_mean_size": 13.4}, "RPBE against r²SCAN+rVV10": {"on_each_member's_sign": {"agree": 3, "disagree": 0}, "on_each_pair's_order": {"agree": 2, "disagree": 1}, "mean_difference": 0.67, "mean_absolute_difference_as_percent_of_the_mean_size": 62.4, "mean_absolute_difference_in_changes_between_members_as_percent_of_their_mean_size": 65.7}}}, {"quantity": "the saddle's energy from the gas, in eV", "methods_and_checks": [{"for": ["Si(100)-(2×1), with one H on each dimer atom"], "about": "Plane-wave PAW DFT on slabs in VASP 6.6.1, with no zero-point terms. A learned potential proposed the structures, r²SCAN+rVV10 converged them, and any other method is a single point on those. This sort of step hasn't been checked against measurements. Where 17 of our saddles' energies from the gas were set against experiments, mostly for small molecules on silicon and metals, r²SCAN+rVV10 was off by 0.38 eV on average (70% of their mean size), and too low in 16. On the same structures the error was 0.30 eV (55%) in rev-vdW-DF2, 0.28 eV (51%) in RPBE. These checks, and any counts of repeated searches, are from calculations in our DFT code, another code. On our DFT code's structures for 81 cases, VASP's barriers and energies differed from that code's by a mean 0.016 eV in r²SCAN+rVV10 (1.4% of their mean size), by 0.009 eV or less in HSE06-D3(BJ) and RPBE (under 1%), and by 0.031 eV in rev-vdW-DF2 (3%). In the 38 quickest of 64 cases that were repeated whole, r²SCAN+rVV10's values differed by a median 0.013 eV (1%). But three of those searches ended with another path or site, and had values up to fourfold, or 1.5 eV, apart. RPBE has no dispersion term, so can put a state that dispersion binds, as it does a large adsorbed molecule, far too high. The methods' agreement is therefore also counted without it."}, {"for": ["hydroxylated α-Al₂O₃(0001), with 15.3 bridging OH per nm²"], "about": "Plane-wave PAW DFT on slabs in VASP 6.6.1, with no zero-point terms. A learned potential proposed the structures, r²SCAN+rVV10 converged them, and any other method is a single point on those. This sort of step missed our check against measurements. Against 4 measured apparent activation energies, of silanes with silica's OH and of water with Al–CH₃, with zero-point terms added, r²SCAN+rVV10 was off by 0.27 eV on average (31% of their mean size), and too low in 2. On the same structures the error was 0.26 eV (30%) in HSE06-D3(BJ), 0.28 eV (33%) in rev-vdW-DF2, 0.48 eV (56%) in RPBE. Of 5 differences over 0.3 eV between those cases, r²SCAN+rVV10 had the right sign in 3, and was off by 0.45 eV (55%) on average. One reference was measured in supercritical CO₂, and one is our slope through two measured rates. No barrier of a metal precursor, or on a nitride, was checked. As a rough test of energies, one molecule's ligand exchanges in r²SCAN+rVV10 released this share of a whole cycle's measured heat, which includes the film's condensation: 72% for Al₂O₃. These checks, and any counts of repeated searches, are from calculations in our DFT code, another code. On our DFT code's structures for 81 cases, VASP's barriers and energies differed from that code's by a mean 0.016 eV in r²SCAN+rVV10 (1.4% of their mean size), by 0.009 eV or less in HSE06-D3(BJ) and RPBE (under 1%), and by 0.031 eV in rev-vdW-DF2 (3%). In the 38 quickest of 64 cases that were repeated whole, r²SCAN+rVV10's values differed by a median 0.013 eV (1%). But three of those searches ended with another path or site, and had values up to fourfold, or 1.5 eV, apart. RPBE has no dispersion term, so can put a state that dispersion binds, as it does a large adsorbed molecule, far too high. The methods' agreement is therefore also counted without it."}, {"for": ["α-cristobalite SiO₂(101) with 4.9 single silanols per nm²", "β-Si₃N₄(0001) with 6.0 NH₂ and 6.0 NH per nm²"], "about": "Plane-wave PAW DFT on slabs in VASP 6.6.1, with no zero-point terms. A learned potential proposed the structures, r²SCAN+rVV10 converged them, and any other method is a single point on those. This sort of step missed our check against measurements. Against 4 measured apparent activation energies, of silanes with silica's OH and of water with Al–CH₃, with zero-point terms added, r²SCAN+rVV10 was off by 0.27 eV on average (31% of their mean size), and too low in 2. On the same structures the error was 0.26 eV (30%) in HSE06-D3(BJ), 0.28 eV (33%) in rev-vdW-DF2, 0.48 eV (56%) in RPBE. Of 5 differences over 0.3 eV between those cases, r²SCAN+rVV10 had the right sign in 3, and was off by 0.45 eV (55%) on average. One reference was measured in supercritical CO₂, and one is our slope through two measured rates. No barrier of a metal precursor, or on a nitride, was checked. As a rough test of energies, one molecule's ligand exchanges in r²SCAN+rVV10 released this share of a whole cycle's measured heat, which includes the film's condensation: 72% for Al₂O₃. These checks, and any counts of repeated searches, are from calculations in our DFT code, another code. On our DFT code's structures for 81 cases, VASP's barriers and energies differed from that code's by a mean 0.016 eV in r²SCAN+rVV10 (1.4% of their mean size), by 0.009 eV or less in HSE06-D3(BJ) and RPBE (under 1%), and by 0.031 eV in rev-vdW-DF2 (3%). In the 38 quickest of 64 cases that were repeated whole, r²SCAN+rVV10's values differed by a median 0.013 eV (1%). But three of those searches ended with another path or site, and had values up to fourfold, or 1.5 eV, apart. RPBE has no dispersion term, so can put a state that dispersion binds, as it does a large adsorbed molecule, far too high. The methods' agreement is therefore also counted without it. A value “on a cluster” is a hybrid's on the slab, corrected to the named method on a cluster that is cut from it, and so isn't independent of that hybrid's."}], "members": [{"member": "Si(100)-(2×1), with one H on each dimer atom", "note": "Its own record lists a doubt.", "r²SCAN+rVV10": 0.12, "HSE06-D3(BJ)": 0.01, "rev-vdW-DF2": 0.06, "RPBE": 1.07}, {"member": "hydroxylated α-Al₂O₃(0001), with 15.3 bridging OH per nm²", "note": "Its own record lists a doubt.", "r²SCAN+rVV10": 0.41, "HSE06-D3(BJ)": 0.4, "rev-vdW-DF2": 0.39, "RPBE": 2.09}, {"member": "α-cristobalite SiO₂(101) with 4.9 single silanols per nm²", "note": "Its value was withheld."}, {"member": "β-Si₃N₄(0001) with 6.0 NH₂ and 6.0 NH per nm²", "note": "Its own record lists a doubt.", "r²SCAN+rVV10": 0.66, "HSE06-D3(BJ)": 0.67, "rev-vdW-DF2": 0.65, "RPBE": 2.0, "ωB97M-V on a cluster": 0.78}], "agreement": {"margin": 0.03, "all methods but RPBE and ωB97M-V on a cluster": {"on_each_member's_sign": {"agree": 2, "disagree": 0, "too_close_to_tell": 1}, "on_each_pair's_order": {"agree": 3, "disagree": 0}}, "all methods": {"on_each_member's_sign": {"agree": 2, "disagree": 0, "too_close_to_tell": 1}, "on_each_pair's_order": {"agree": 2, "disagree": 1}}, "HSE06-D3(BJ) against r²SCAN+rVV10": {"on_each_member's_sign": {"agree": 2, "disagree": 0, "too_close_to_tell": 1}, "on_each_pair's_order": {"agree": 3, "disagree": 0}, "mean_difference": -0.0367, "mean_absolute_difference_as_percent_of_the_mean_size": 10.9, "mean_absolute_difference_in_changes_between_members_as_percent_of_their_mean_size": 22.2}, "rev-vdW-DF2 against r²SCAN+rVV10": {"on_each_member's_sign": {"agree": 3, "disagree": 0}, "on_each_pair's_order": {"agree": 3, "disagree": 0}, "mean_difference": -0.03, "mean_absolute_difference_as_percent_of_the_mean_size": 7.6, "mean_absolute_difference_in_changes_between_members_as_percent_of_their_mean_size": 9.3}, "RPBE against r²SCAN+rVV10": {"on_each_member's_sign": {"agree": 3, "disagree": 0}, "on_each_pair's_order": {"agree": 2, "disagree": 1}, "mean_difference": 1.32, "mean_absolute_difference_as_percent_of_the_mean_size": 333.6, "mean_absolute_difference_in_changes_between_members_as_percent_of_their_mean_size": 135.2}}}, {"quantity": "the adsorption energy, in eV", "methods_and_checks": [{"for": ["Si(100)-(2×1), with one H on each dimer atom"], "about": "Plane-wave PAW DFT on slabs in VASP 6.6.1, with no zero-point terms. A learned potential proposed the structures, r²SCAN+rVV10 converged them, and any other method is a single point on those. This sort of step hasn't been checked against measurements. Where 17 of our saddles' energies from the gas were set against experiments, mostly for small molecules on silicon and metals, r²SCAN+rVV10 was off by 0.38 eV on average (70% of their mean size), and too low in 16. On the same structures the error was 0.30 eV (55%) in rev-vdW-DF2, 0.28 eV (51%) in RPBE. These checks, and any counts of repeated searches, are from calculations in our DFT code, another code. On our DFT code's structures for 81 cases, VASP's barriers and energies differed from that code's by a mean 0.016 eV in r²SCAN+rVV10 (1.4% of their mean size), by 0.009 eV or less in HSE06-D3(BJ) and RPBE (under 1%), and by 0.031 eV in rev-vdW-DF2 (3%). In the 38 quickest of 64 cases that were repeated whole, r²SCAN+rVV10's values differed by a median 0.013 eV (1%). But three of those searches ended with another path or site, and had values up to fourfold, or 1.5 eV, apart. RPBE has no dispersion term, so can put a state that dispersion binds, as it does a large adsorbed molecule, far too high. The methods' agreement is therefore also counted without it."}, {"for": ["hydroxylated α-Al₂O₃(0001), with 15.3 bridging OH per nm²"], "about": "Plane-wave PAW DFT on slabs in VASP 6.6.1, with no zero-point terms. A learned potential proposed the structures, r²SCAN+rVV10 converged them, and any other method is a single point on those. This sort of step missed our check against measurements. Against 4 measured apparent activation energies, of silanes with silica's OH and of water with Al–CH₃, with zero-point terms added, r²SCAN+rVV10 was off by 0.27 eV on average (31% of their mean size), and too low in 2. On the same structures the error was 0.26 eV (30%) in HSE06-D3(BJ), 0.28 eV (33%) in rev-vdW-DF2, 0.48 eV (56%) in RPBE. Of 5 differences over 0.3 eV between those cases, r²SCAN+rVV10 had the right sign in 3, and was off by 0.45 eV (55%) on average. One reference was measured in supercritical CO₂, and one is our slope through two measured rates. No barrier of a metal precursor, or on a nitride, was checked. As a rough test of energies, one molecule's ligand exchanges in r²SCAN+rVV10 released this share of a whole cycle's measured heat, which includes the film's condensation: 72% for Al₂O₃. These checks, and any counts of repeated searches, are from calculations in our DFT code, another code. On our DFT code's structures for 81 cases, VASP's barriers and energies differed from that code's by a mean 0.016 eV in r²SCAN+rVV10 (1.4% of their mean size), by 0.009 eV or less in HSE06-D3(BJ) and RPBE (under 1%), and by 0.031 eV in rev-vdW-DF2 (3%). In the 38 quickest of 64 cases that were repeated whole, r²SCAN+rVV10's values differed by a median 0.013 eV (1%). But three of those searches ended with another path or site, and had values up to fourfold, or 1.5 eV, apart. RPBE has no dispersion term, so can put a state that dispersion binds, as it does a large adsorbed molecule, far too high. The methods' agreement is therefore also counted without it."}, {"for": ["α-cristobalite SiO₂(101) with 4.9 single silanols per nm²", "β-Si₃N₄(0001) with 6.0 NH₂ and 6.0 NH per nm²"], "about": "Plane-wave PAW DFT on slabs in VASP 6.6.1, with no zero-point terms. A learned potential proposed the structures, r²SCAN+rVV10 converged them, and any other method is a single point on those. This sort of step missed our check against measurements. Against 4 measured apparent activation energies, of silanes with silica's OH and of water with Al–CH₃, with zero-point terms added, r²SCAN+rVV10 was off by 0.27 eV on average (31% of their mean size), and too low in 2. On the same structures the error was 0.26 eV (30%) in HSE06-D3(BJ), 0.28 eV (33%) in rev-vdW-DF2, 0.48 eV (56%) in RPBE. Of 5 differences over 0.3 eV between those cases, r²SCAN+rVV10 had the right sign in 3, and was off by 0.45 eV (55%) on average. One reference was measured in supercritical CO₂, and one is our slope through two measured rates. No barrier of a metal precursor, or on a nitride, was checked. As a rough test of energies, one molecule's ligand exchanges in r²SCAN+rVV10 released this share of a whole cycle's measured heat, which includes the film's condensation: 72% for Al₂O₃. These checks, and any counts of repeated searches, are from calculations in our DFT code, another code. On our DFT code's structures for 81 cases, VASP's barriers and energies differed from that code's by a mean 0.016 eV in r²SCAN+rVV10 (1.4% of their mean size), by 0.009 eV or less in HSE06-D3(BJ) and RPBE (under 1%), and by 0.031 eV in rev-vdW-DF2 (3%). In the 38 quickest of 64 cases that were repeated whole, r²SCAN+rVV10's values differed by a median 0.013 eV (1%). But three of those searches ended with another path or site, and had values up to fourfold, or 1.5 eV, apart. RPBE has no dispersion term, so can put a state that dispersion binds, as it does a large adsorbed molecule, far too high. The methods' agreement is therefore also counted without it. A value “on a cluster” is a hybrid's on the slab, corrected to the named method on a cluster that is cut from it, and so isn't independent of that hybrid's."}], "members": [{"member": "Si(100)-(2×1), with one H on each dimer atom", "note": "Its own record lists a doubt.", "r²SCAN+rVV10": -0.53, "HSE06-D3(BJ)": -0.67, "rev-vdW-DF2": -0.53, "RPBE": 0.43}, {"member": "hydroxylated α-Al₂O₃(0001), with 15.3 bridging OH per nm²", "note": "Its own record lists a doubt.", "r²SCAN+rVV10": -0.86, "HSE06-D3(BJ)": -0.91, "rev-vdW-DF2": -0.74, "RPBE": 0.4}, {"member": "α-cristobalite SiO₂(101) with 4.9 single silanols per nm²", "note": "Its own record lists a doubt.", "r²SCAN+rVV10": -0.98, "HSE06-D3(BJ)": -1.0, "rev-vdW-DF2": -0.9, "RPBE": 0.27, "ωB97M-V on a cluster": -1.01}, {"member": "β-Si₃N₄(0001) with 6.0 NH₂ and 6.0 NH per nm²", "note": "Its own record lists a doubt.", "r²SCAN+rVV10": -0.65, "HSE06-D3(BJ)": -0.72, "rev-vdW-DF2": -0.53, "RPBE": 0.5, "ωB97M-V on a cluster": -0.69}], "agreement": {"margin": 0.03, "all methods but RPBE and ωB97M-V on a cluster": {"on_each_member's_sign": {"agree": 4, "disagree": 0}, "on_each_pair's_order": {"agree": 5, "disagree": 0, "too_close_to_tell": 1}}, "all methods": {"on_each_member's_sign": {"agree": 0, "disagree": 4}, "on_each_pair's_order": {"agree": 4, "disagree": 1, "too_close_to_tell": 1}}, "HSE06-D3(BJ) against r²SCAN+rVV10": {"on_each_member's_sign": {"agree": 4, "disagree": 0}, "on_each_pair's_order": {"agree": 6, "disagree": 0}, "mean_difference": -0.07, "mean_absolute_difference_as_percent_of_the_mean_size": 9.3, "mean_absolute_difference_in_changes_between_members_as_percent_of_their_mean_size": 24.4}, "rev-vdW-DF2 against r²SCAN+rVV10": {"on_each_member's_sign": {"agree": 4, "disagree": 0}, "on_each_pair's_order": {"agree": 5, "disagree": 0, "too_close_to_tell": 1}, "mean_difference": 0.08, "mean_absolute_difference_as_percent_of_the_mean_size": 10.6, "mean_absolute_difference_in_changes_between_members_as_percent_of_their_mean_size": 25.6}, "RPBE against r²SCAN+rVV10": {"on_each_member's_sign": {"agree": 0, "disagree": 4}, "on_each_pair's_order": {"agree": 4, "disagree": 1, "too_close_to_tell": 1}, "mean_difference": 1.16, "mean_absolute_difference_as_percent_of_the_mean_size": 153.0, "mean_absolute_difference_in_changes_between_members_as_percent_of_their_mean_size": 64.1}, "ωB97M-V on a cluster against r²SCAN+rVV10": {"on_each_member's_sign": {"agree": 2, "disagree": 0}, "on_each_pair's_order": {"agree": 1, "disagree": 0}, "mean_difference": -0.035, "mean_absolute_difference_as_percent_of_the_mean_size": 4.3, "mean_absolute_difference_in_changes_between_members_as_percent_of_their_mean_size": 3.0}}}, {"quantity": "the reaction energy, in eV", "methods_and_checks": [{"for": ["Si(100)-(2×1), with one H on each dimer atom"], "about": "Plane-wave PAW DFT on slabs in VASP 6.6.1, with no zero-point terms. A learned potential proposed the structures, r²SCAN+rVV10 converged them, and any other method is a single point on those. This sort of step hasn't been checked against measurements. Where 17 of our saddles' energies from the gas were set against experiments, mostly for small molecules on silicon and metals, r²SCAN+rVV10 was off by 0.38 eV on average (70% of their mean size), and too low in 16. On the same structures the error was 0.30 eV (55%) in rev-vdW-DF2, 0.28 eV (51%) in RPBE. These checks, and any counts of repeated searches, are from calculations in our DFT code, another code. On our DFT code's structures for 81 cases, VASP's barriers and energies differed from that code's by a mean 0.016 eV in r²SCAN+rVV10 (1.4% of their mean size), by 0.009 eV or less in HSE06-D3(BJ) and RPBE (under 1%), and by 0.031 eV in rev-vdW-DF2 (3%). In the 38 quickest of 64 cases that were repeated whole, r²SCAN+rVV10's values differed by a median 0.013 eV (1%). But three of those searches ended with another path or site, and had values up to fourfold, or 1.5 eV, apart. RPBE has no dispersion term, so can put a state that dispersion binds, as it does a large adsorbed molecule, far too high. The methods' agreement is therefore also counted without it."}, {"for": ["hydroxylated α-Al₂O₃(0001), with 15.3 bridging OH per nm²"], "about": "Plane-wave PAW DFT on slabs in VASP 6.6.1, with no zero-point terms. A learned potential proposed the structures, r²SCAN+rVV10 converged them, and any other method is a single point on those. This sort of step missed our check against measurements. Against 4 measured apparent activation energies, of silanes with silica's OH and of water with Al–CH₃, with zero-point terms added, r²SCAN+rVV10 was off by 0.27 eV on average (31% of their mean size), and too low in 2. On the same structures the error was 0.26 eV (30%) in HSE06-D3(BJ), 0.28 eV (33%) in rev-vdW-DF2, 0.48 eV (56%) in RPBE. Of 5 differences over 0.3 eV between those cases, r²SCAN+rVV10 had the right sign in 3, and was off by 0.45 eV (55%) on average. One reference was measured in supercritical CO₂, and one is our slope through two measured rates. No barrier of a metal precursor, or on a nitride, was checked. As a rough test of energies, one molecule's ligand exchanges in r²SCAN+rVV10 released this share of a whole cycle's measured heat, which includes the film's condensation: 72% for Al₂O₃. These checks, and any counts of repeated searches, are from calculations in our DFT code, another code. On our DFT code's structures for 81 cases, VASP's barriers and energies differed from that code's by a mean 0.016 eV in r²SCAN+rVV10 (1.4% of their mean size), by 0.009 eV or less in HSE06-D3(BJ) and RPBE (under 1%), and by 0.031 eV in rev-vdW-DF2 (3%). In the 38 quickest of 64 cases that were repeated whole, r²SCAN+rVV10's values differed by a median 0.013 eV (1%). But three of those searches ended with another path or site, and had values up to fourfold, or 1.5 eV, apart. RPBE has no dispersion term, so can put a state that dispersion binds, as it does a large adsorbed molecule, far too high. The methods' agreement is therefore also counted without it."}, {"for": ["α-cristobalite SiO₂(101) with 4.9 single silanols per nm²", "β-Si₃N₄(0001) with 6.0 NH₂ and 6.0 NH per nm²"], "about": "Plane-wave PAW DFT on slabs in VASP 6.6.1, with no zero-point terms. A learned potential proposed the structures, r²SCAN+rVV10 converged them, and any other method is a single point on those. This sort of step missed our check against measurements. Against 4 measured apparent activation energies, of silanes with silica's OH and of water with Al–CH₃, with zero-point terms added, r²SCAN+rVV10 was off by 0.27 eV on average (31% of their mean size), and too low in 2. On the same structures the error was 0.26 eV (30%) in HSE06-D3(BJ), 0.28 eV (33%) in rev-vdW-DF2, 0.48 eV (56%) in RPBE. Of 5 differences over 0.3 eV between those cases, r²SCAN+rVV10 had the right sign in 3, and was off by 0.45 eV (55%) on average. One reference was measured in supercritical CO₂, and one is our slope through two measured rates. No barrier of a metal precursor, or on a nitride, was checked. As a rough test of energies, one molecule's ligand exchanges in r²SCAN+rVV10 released this share of a whole cycle's measured heat, which includes the film's condensation: 72% for Al₂O₃. These checks, and any counts of repeated searches, are from calculations in our DFT code, another code. On our DFT code's structures for 81 cases, VASP's barriers and energies differed from that code's by a mean 0.016 eV in r²SCAN+rVV10 (1.4% of their mean size), by 0.009 eV or less in HSE06-D3(BJ) and RPBE (under 1%), and by 0.031 eV in rev-vdW-DF2 (3%). In the 38 quickest of 64 cases that were repeated whole, r²SCAN+rVV10's values differed by a median 0.013 eV (1%). But three of those searches ended with another path or site, and had values up to fourfold, or 1.5 eV, apart. RPBE has no dispersion term, so can put a state that dispersion binds, as it does a large adsorbed molecule, far too high. The methods' agreement is therefore also counted without it. A value “on a cluster” is a hybrid's on the slab, corrected to the named method on a cluster that is cut from it, and so isn't independent of that hybrid's."}], "members": [{"member": "Si(100)-(2×1), with one H on each dimer atom", "note": "Its own record lists a doubt.", "r²SCAN+rVV10": -0.67, "HSE06-D3(BJ)": -0.96, "rev-vdW-DF2": -0.71, "RPBE": -0.21}, {"member": "hydroxylated α-Al₂O₃(0001), with 15.3 bridging OH per nm²", "note": "Its own record lists a doubt.", "r²SCAN+rVV10": -0.66, "HSE06-D3(BJ)": -0.83, "rev-vdW-DF2": -0.62, "RPBE": 0.33}, {"member": "α-cristobalite SiO₂(101) with 4.9 single silanols per nm²", "note": "Its own record lists a doubt.", "r²SCAN+rVV10": -0.94, "HSE06-D3(BJ)": -1.03, "rev-vdW-DF2": -0.91, "RPBE": -0.38}, {"member": "β-Si₃N₄(0001) with 6.0 NH₂ and 6.0 NH per nm²", "note": "Its own record lists a doubt.", "r²SCAN+rVV10": -0.48, "HSE06-D3(BJ)": -0.63, "rev-vdW-DF2": -0.39, "RPBE": 0.28, "ωB97M-V on a cluster": -0.62}], "agreement": {"margin": 0.03, "all methods but RPBE and ωB97M-V on a cluster": {"on_each_member's_sign": {"agree": 4, "disagree": 0}, "on_each_pair's_order": {"agree": 5, "disagree": 0, "too_close_to_tell": 1}}, "all methods": {"on_each_member's_sign": {"agree": 2, "disagree": 2}, "on_each_pair's_order": {"agree": 4, "disagree": 1, "too_close_to_tell": 1}}, "HSE06-D3(BJ) against r²SCAN+rVV10": {"on_each_member's_sign": {"agree": 4, "disagree": 0}, "on_each_pair's_order": {"agree": 5, "disagree": 0, "too_close_to_tell": 1}, "mean_difference": -0.175, "mean_absolute_difference_as_percent_of_the_mean_size": 25.5, "mean_absolute_difference_in_changes_between_members_as_percent_of_their_mean_size": 44.6}, "rev-vdW-DF2 against r²SCAN+rVV10": {"on_each_member's_sign": {"agree": 4, "disagree": 0}, "on_each_pair's_order": {"agree": 5, "disagree": 0, "too_close_to_tell": 1}, "mean_difference": 0.03, "mean_absolute_difference_as_percent_of_the_mean_size": 7.3, "mean_absolute_difference_in_changes_between_members_as_percent_of_their_mean_size": 28.8}, "RPBE against r²SCAN+rVV10": {"on_each_member's_sign": {"agree": 2, "disagree": 2}, "on_each_pair's_order": {"agree": 4, "disagree": 1, "too_close_to_tell": 1}, "mean_difference": 0.693, "mean_absolute_difference_as_percent_of_the_mean_size": 100.7, "mean_absolute_difference_in_changes_between_members_as_percent_of_their_mean_size": 128.8}}}]}